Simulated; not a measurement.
{"material": "amorphous Mg₀.₇Hf₀.₃O₁.₃ on 4H-SiC", "family": "amorphous insulators on GaN and silicon carbide", "design": {"channel": "4H-SiC", "host": "Mg", "guest": "Hf", "share": 0.3, "nitrogen": 0}, "what": "one periodic stack of amorphous Mg₀.₇Hf₀.₃O₁.₃ and 4H-SiC(0001), with two interfaces", "formula": "Hf14Mg33C120H24O73Si120", "method": "Quenched from the melt with the learned potential PET-MAD, and partly relaxed in r²SCAN with the channel's inner planes held. The barriers use this stack's line-up, HSE06 edges for the channel, and dielectric-dependent PBE0 edges for the vibrating glass. The channel is two mirrored halves, whose backs are capped with hydrogen and face each other across a gap.", "check_against_measurements": {"summary": "Barriers for holes were compared with 18 photoemission values from three groups, mostly of simple oxides on GaN. A change of insulator within one group's values was 0.63 eV off, against 1.03 eV for predicting no change, but among the metal oxides alone it was hardly better than predicting no change. Barriers for electrons failed the same check (1.6 eV off, no better than no change), and oxynitrides, the interface's own dipole and the other properties are unchecked.", "properties": {"barrier for holes": {"bar": "missed, with an error in a change of 0.63 eV, where 0.5 was allowed and predicting no change gives 1.03", "least_change_taken_as_resolved": "0.65 eV"}}, "failed": {"barrier for electrons": "an error in a change of 1.63 eV, against a bar of 0.50 and 1.60 for predicting no change"}}, "known_limit": "Against 12 measured cases on GaN and SiC, ten of this method's conduction edges were within about 0.8 eV, as often high as low. MgO's was about 3 eV too low, and that of an oxide of Al and Ti 1.5 eV too high. So a change in the barrier for electrons between insulators was no better than predicting none.", "caveats": ["By our own rule, a cell is partly crystallised if its cations' strongest Bragg peak is over half a perfect crystal's. Glassy ones have 0.15 to 0.4 of it, and some lie between.", "The hybrid's gaps of these glasses can miss those of real films by about 2 eV either way. Silica's is 9.9 eV against a measured 8.9 (Afanas'ev and Stesmans, 2000), and MgO's barriers on GaN are 2.3 eV for holes and 0.1 for electrons, against a measured 1.2 and 2.8 (Supardan and colleagues, 2019)."], "why_null": "On GaN, this method put the conduction edge about 3 eV too low for MgO, and 1.5 eV too high for an oxide of Al and Ti, so it gives no barrier for electrons for insulators like those.", "quench_ps": 13.8, "partly_crystallised": false, "strongest_bragg_peak_of_the_cations": 0.336, "barriers_ev": {"electrons": null, "holes": 2.427}, "r2scan_gap_at_one_k_point_ev": 2.994, "largest_force_left_ev_angstrom": 0.114, "structure_from_learned_potential": {"lattice_angstrom": [[9.228, 5.328, 0.0], [-9.228, 5.328, 0.0], [0.0, 0.0, 44.389]], "sites_fractional": [["Si", 0.9998, 0.5002, 0.6165], ["Si", 0.1687, 0.8348, 0.6166], ["Si", 0.0024, 0.001, 0.6177], ["Si", 0.1644, 0.3331, 0.6202], ["Si", 0.3363, 0.6676, 0.6161], ["Si", 0.3351, 0.1688, 0.6182], ["Si", 0.5017, 0.5006, 0.6186], ["Si", 0.6697, 0.8334, 0.6169], ["Si", 0.5025, 0.0016, 0.6176], ["Si", 0.668, 0.3346, 0.6177], ["Si", 0.8344, 0.6679, 0.6179], ["Si", 0.8348, 0.1652, 0.6181], ["C", 0.168, 0.6673, 0.6028], ["C", 0.3356, 0.0018, 0.6036], ["C", 0.1679, 0.1679, 0.6042], ["C", 0.3332, 0.4985, 0.6042], ["C", 0.5035, 0.8354, 0.6032], ["C", 0.5011, 0.3338, 0.6037], ["C", 0.6679, 0.6671, 0.6034], ["C", 0.8358, 0.0002, 0.6034], ["C", 0.669, 0.1677, 0.6037], ["C", 0.8335, 0.5012, 0.6033], ["C", 0.0014, 0.8343, 0.6034], ["C", 0.9996, 0.3328, 0.6039], ["Si", 0.1667, 0.6667, 0.5604], ["Si", 0.3338, 0.0006, 0.5608], ["Si", 0.1669, 0.1672, 0.5612], ["Si", 0.333, 0.499, 0.5613], ["Si", 0.5008, 0.8338, 0.5605], ["Si", 0.5, 0.3334, 0.561], ["Si", 0.6667, 0.6665, 0.5608], ["Si", 0.8339, 0.0001, 0.5607], ["Si", 0.6672, 0.167, 0.5609], ["Si", 0.833, 0.5001, 0.5607], ["Si", 0.0001, 0.8336, 0.5607], ["Si", 0.9999, 0.333, 0.5611], ["C", 0.1667, 0.5, 0.5466], ["C", 0.3333, 0.8333, 0.5466], ["C", 0.1667, 1.0, 0.5466], ["C", 0.3333, 0.3333, 0.5466], ["C", 0.5, 0.6667, 0.5466], ["C", 0.5, 0.1667, 0.5466], ["C", 0.6667, 0.5, 0.5466], ["C", 0.8333, 0.8333, 0.5466], ["C", 0.6667, 1.0, 0.5466], ["C", 0.8333, 0.3333, 0.5466], ["C", 0.0, 0.6667, 0.5466], ["C", 0.0, 0.1667, 0.5466], ["Si", 0.1667, 0.5, 0.5039], ["Si", 0.3333, 0.8333, 0.5039], ["Si", 0.1667, 1.0, 0.5039], ["Si", 0.3333, 0.3333, 0.5039], ["Si", 0.5, 0.6667, 0.5039], ["Si", 0.5, 0.1667, 0.5039], ["Si", 0.6667, 0.5, 0.5039], ["Si", 0.8333, 0.8333, 0.5039], ["Si", 0.6667, 1.0, 0.5039], ["Si", 0.8333, 0.3333, 0.5039], ["Si", 0.0, 0.6667, 0.5039], ["Si", 0.0, 0.1667, 0.5039], ["C", 0.1667, 0.6667, 0.4897], ["C", 0.3333, 0.0, 0.4897], ["C", 0.1667, 0.1667, 0.4897], ["C", 0.3333, 0.5, 0.4897], ["C", 0.5, 0.8333, 0.4897], ["C", 0.5, 0.3333, 0.4897], ["C", 0.6667, 0.6667, 0.4897], ["C", 0.8333, 0.0, 0.4897], ["C", 0.6667, 0.1667, 0.4897], ["C", 0.8333, 0.5, 0.4897], ["C", 0.0, 0.8333, 0.4897], ["C", 0.0, 0.3333, 0.4897], ["Si", 0.1667, 0.6667, 0.4472], ["Si", 0.3333, 0.0, 0.4472], ["Si", 0.1667, 0.1667, 0.4472], ["Si", 0.3333, 0.5, 0.4472], ["Si", 0.5, 0.8333, 0.4472], ["Si", 0.5, 0.3333, 0.4472], ["Si", 0.6667, 0.6667, 0.4472], ["Si", 0.8333, 0.0, 0.4472], ["Si", 0.6667, 0.1667, 0.4472], ["Si", 0.8333, 0.5, 0.4472], ["Si", 0.0, 0.8333, 0.4472], ["Si", 0.0, 0.3333, 0.4472], ["C", 1.0, 0.5, 0.4331], ["C", 0.1667, 0.8333, 0.4331], ["C", 0.0, 0.0, 0.4331], ["C", 0.1667, 0.3333, 0.4331], ["C", 0.3333, 0.6667, 0.4331], ["C", 0.3333, 0.1667, 0.4331], ["C", 0.5, 0.5, 0.4331], ["C", 0.6667, 0.8333, 0.4331], ["C", 0.5, 1.0, 0.4331], ["C", 0.6667, 0.3333, 0.4331], ["C", 0.8333, 0.6667, 0.4331], ["C", 0.8333, 0.1667, 0.4331], ["Si", 1.0, 0.5, 0.3905], ["Si", 0.1667, 0.8333, 0.3905], ["Si", 0.0, 0.0, 0.3905], ["Si", 0.1667, 0.3333, 0.3905], ["Si", 0.3333, 0.6667, 0.3905], ["Si", 0.3333, 0.1667, 0.3905], ["Si", 0.5, 0.5, 0.3905], ["Si", 0.6667, 0.8333, 0.3905], ["Si", 0.5, 1.0, 0.3905], ["Si", 0.6667, 0.3333, 0.3905], ["Si", 0.8333, 0.6667, 0.3905], ["Si", 0.8333, 0.1667, 0.3905], ["C", 0.1667, 0.6667, 0.3763], ["C", 0.3333, 0.0, 0.3763], ["C", 0.1667, 0.1667, 0.3763], ["C", 0.3333, 0.5, 0.3763], ["C", 0.5, 0.8333, 0.3763], ["C", 0.5, 0.3333, 0.3763], ["C", 0.6667, 0.6667, 0.3763], ["C", 0.8333, 0.0, 0.3763], ["C", 0.6667, 0.1667, 0.3763], ["C", 0.8333, 0.5, 0.3763], ["C", 0.0, 0.8333, 0.3763], ["C", 0.0, 0.3333, 0.3763], ["H", 0.1667, 0.6667, 0.3522], ["H", 0.3333, 0.0, 0.3522], ["H", 0.1667, 0.1667, 0.3522], ["H", 0.3333, 0.5, 0.3522], ["H", 0.5, 0.8333, 0.3522], ["H", 0.5, 0.3333, 0.3522], ["H", 0.6667, 0.6667, 0.3522], ["H", 0.8333, 0.0, 0.3522], ["H", 0.6667, 0.1667, 0.3522], ["H", 0.8333, 0.5, 0.3522], ["H", 0.0, 0.8333, 0.3522], ["H", 0.0, 0.3333, 0.3522], ["Si", 0.997, 0.4985, 0.0016], ["Si", 0.1698, 0.8345, 0.9996], ["Si", 0.0001, 0.0037, 0.9992], ["Si", 0.166, 0.3333, 0.9996], ["Si", 0.338, 0.6641, 0.9996], ["Si", 0.3374, 0.1681, 0.001], ["Si", 0.4991, 0.5, 0.999], ["Si", 0.6714, 0.8361, 0.9981], ["Si", 0.4998, 0.9995, 0.9991], ["Si", 0.6649, 0.3334, 0.0], ["Si", 0.8332, 0.6677, 0.9994], ["Si", 0.8301, 0.1667, 0.0012], ["C", 0.1684, 0.6655, 0.0135], ["C", 0.3344, 1.0, 0.0144], ["C", 0.1685, 0.1685, 0.0136], ["C", 0.333, 0.4973, 0.0138], ["C", 0.5023, 0.8333, 0.0127], ["C", 0.5015, 0.3361, 0.0142], ["C", 0.6657, 0.667, 0.0133], ["C", 0.8334, 0.0016, 0.014], ["C", 0.6646, 0.167, 0.0143], ["C", 0.8318, 0.5001, 0.0143], ["C", 0.0013, 0.8352, 0.0128], ["C", 0.9998, 0.3325, 0.0141], ["Si", 0.1673, 0.6668, 0.0566], ["Si", 0.3335, 0.9998, 0.0568], ["Si", 0.1669, 0.167, 0.0566], ["Si", 0.3334, 0.4994, 0.0567], ["Si", 0.5006, 0.8334, 0.0561], ["Si", 0.5005, 0.3343, 0.0568], ["Si", 0.6663, 0.6668, 0.0562], ["Si", 0.833, 0.9998, 0.0566], ["Si", 0.666, 0.1666, 0.0568], ["Si", 0.8327, 0.5001, 0.0569], ["Si", 0.0002, 0.8338, 0.0562], ["Si", 0.0002, 0.333, 0.057], ["C", 0.1667, 0.5, 0.0708], ["C", 0.3333, 0.8333, 0.0708], ["C", 0.1667, 1.0, 0.0708], ["C", 0.3333, 0.3333, 0.0708], ["C", 0.5, 0.6667, 0.0708], ["C", 0.5, 0.1667, 0.0708], ["C", 0.6667, 0.5, 0.0708], ["C", 0.8333, 0.8333, 0.0708], ["C", 0.6667, 1.0, 0.0708], ["C", 0.8333, 0.3333, 0.0708], ["C", 0.0, 0.6667, 0.0708], ["C", 0.0, 0.1667, 0.0708], ["Si", 0.1667, 0.5, 0.1134], ["Si", 0.3333, 0.8333, 0.1134], ["Si", 0.1667, 1.0, 0.1134], ["Si", 0.3333, 0.3333, 0.1134], ["Si", 0.5, 0.6667, 0.1134], ["Si", 0.5, 0.1667, 0.1134], ["Si", 0.6667, 0.5, 0.1134], ["Si", 0.8333, 0.8333, 0.1134], ["Si", 0.6667, 1.0, 0.1134], ["Si", 0.8333, 0.3333, 0.1134], ["Si", 0.0, 0.6667, 0.1134], ["Si", 0.0, 0.1667, 0.1134], ["C", 0.1667, 0.6667, 0.1277], ["C", 0.3333, 0.0, 0.1277], ["C", 0.1667, 0.1667, 0.1277], ["C", 0.3333, 0.5, 0.1277], ["C", 0.5, 0.8333, 0.1277], ["C", 0.5, 0.3333, 0.1277], ["C", 0.6667, 0.6667, 0.1277], ["C", 0.8333, 0.0, 0.1277], ["C", 0.6667, 0.1667, 0.1277], ["C", 0.8333, 0.5, 0.1277], ["C", 0.0, 0.8333, 0.1277], ["C", 0.0, 0.3333, 0.1277], ["Si", 0.1667, 0.6667, 0.1702], ["Si", 0.3333, 0.0, 0.1702], ["Si", 0.1667, 0.1667, 0.1702], ["Si", 0.3333, 0.5, 0.1702], ["Si", 0.5, 0.8333, 0.1702], ["Si", 0.5, 0.3333, 0.1702], ["Si", 0.6667, 0.6667, 0.1702], ["Si", 0.8333, 0.0, 0.1702], ["Si", 0.6667, 0.1667, 0.1702], ["Si", 0.8333, 0.5, 0.1702], ["Si", 0.0, 0.8333, 0.1702], ["Si", 0.0, 0.3333, 0.1702], ["C", 1.0, 0.5, 0.1842], ["C", 0.1667, 0.8333, 0.1842], ["C", 0.0, 0.0, 0.1842], ["C", 0.1667, 0.3333, 0.1842], ["C", 0.3333, 0.6667, 0.1842], ["C", 0.3333, 0.1667, 0.1842], ["C", 0.5, 0.5, 0.1842], ["C", 0.6667, 0.8333, 0.1842], ["C", 0.5, 1.0, 0.1842], ["C", 0.6667, 0.3333, 0.1842], ["C", 0.8333, 0.6667, 0.1842], ["C", 0.8333, 0.1667, 0.1842], ["Si", 1.0, 0.5, 0.2269], ["Si", 0.1667, 0.8333, 0.2269], ["Si", 0.0, 0.0, 0.2269], ["Si", 0.1667, 0.3333, 0.2269], ["Si", 0.3333, 0.6667, 0.2269], ["Si", 0.3333, 0.1667, 0.2269], ["Si", 0.5, 0.5, 0.2269], ["Si", 0.6667, 0.8333, 0.2269], ["Si", 0.5, 1.0, 0.2269], ["Si", 0.6667, 0.3333, 0.2269], ["Si", 0.8333, 0.6667, 0.2269], ["Si", 0.8333, 0.1667, 0.2269], ["C", 0.1667, 0.6667, 0.2411], ["C", 0.3333, 0.0, 0.2411], ["C", 0.1667, 0.1667, 0.2411], ["C", 0.3333, 0.5, 0.2411], ["C", 0.5, 0.8333, 0.2411], ["C", 0.5, 0.3333, 0.2411], ["C", 0.6667, 0.6667, 0.2411], ["C", 0.8333, 0.0, 0.2411], ["C", 0.6667, 0.1667, 0.2411], ["C", 0.8333, 0.5, 0.2411], ["C", 0.0, 0.8333, 0.2411], ["C", 0.0, 0.3333, 0.2411], ["H", 0.1667, 0.6667, 0.2652], ["H", 0.3333, 0.0, 0.2652], ["H", 0.1667, 0.1667, 0.2652], ["H", 0.3333, 0.5, 0.2652], ["H", 0.5, 0.8333, 0.2652], ["H", 0.5, 0.3333, 0.2652], ["H", 0.6667, 0.6667, 0.2652], ["H", 0.8333, 0.0, 0.2652], ["H", 0.6667, 0.1667, 0.2652], ["H", 0.8333, 0.5, 0.2652], ["H", 0.0, 0.8333, 0.2652], ["H", 0.0, 0.3333, 0.2652], ["O", 0.7792, 0.7097, 0.7796], ["Hf", 0.0169, 0.3277, 0.7135], ["O", 0.8589, 0.8382, 0.7089], ["Hf", 0.4858, 0.7192, 0.866], ["O", 0.0285, 0.8, 0.7554], ["O", 0.6885, 0.5206, 0.7061], ["Mg", 0.3165, 0.3542, 0.781], ["O", 0.8437, 0.287, 0.7994], ["O", 0.8349, 0.3274, 0.7055], ["O", 0.9655, 0.6724, 0.8864], ["O", 0.3395, 0.6804, 0.6529], ["O", 0.1869, 0.8311, 0.9629], ["O", 0.8228, 0.0515, 0.8274], ["O", 0.175, 0.0031, 0.9181], ["Mg", 0.6503, 0.1655, 0.9383], ["O", 0.1757, 0.2861, 0.8144], ["O", 0.0148, 0.415, 0.8565], ["Mg", 0.4989, 0.832, 0.6798], ["O", 0.5138, 0.5035, 0.655], ["Hf", 0.1433, 0.0691, 0.8205], ["O", 0.8962, 0.1355, 0.9078], ["O", 0.5341, 0.7171, 0.7098], ["O", 0.1546, 0.5151, 0.9167], ["O", 0.6681, 0.514, 0.9113], ["O", 0.1138, 0.0964, 0.8638], ["Mg", 0.9708, 0.463, 0.7754], ["Mg", 0.0183, 0.5273, 0.8895], ["O", 0.9537, 0.8563, 0.8339], ["O", 0.7475, 0.5097, 0.8429], ["Mg", 0.3518, 0.182, 0.7298], ["O", 0.8264, 0.1469, 0.6553], ["O", 0.823, 0.1754, 0.9636], ["Hf", 0.8271, 0.6489, 0.7395], ["Mg", 0.2, 0.4575, 0.8393], ["O", 0.6741, 0.0111, 0.7053], ["O", 0.6597, 0.3323, 0.9625], ["Mg", 0.0073, 0.8328, 0.679], ["O", 0.5576, 0.9275, 0.8754], ["O", 0.2518, 0.886, 0.8689], ["Mg", 0.3049, 0.2799, 0.872], ["O", 0.3345, 0.4885, 0.873], ["O", 0.672, 0.3361, 0.6549], ["O", 0.9861, 0.0238, 0.7846], ["O", 0.5875, 0.1154, 0.765], ["Mg", 0.981, 0.7464, 0.7983], ["O", 0.8163, 0.4749, 0.7564], ["Mg", 0.3358, 0.0043, 0.9399], ["Hf", 0.8417, 0.3938, 0.8355], ["Hf", 0.0704, 0.9035, 0.8835], ["O", 0.0307, 0.3326, 0.7569], ["O", 0.0021, 0.5099, 0.6536], ["Hf", 0.7622, 0.6395, 0.8757], ["O", 0.1585, 0.3313, 0.961], ["O", 0.3695, 0.1731, 0.8435], ["O", 0.8536, 0.3738, 0.914], ["O", 0.025, 0.5944, 0.8107], ["O", 0.3251, 0.3165, 0.9156], ["O", 0.4761, 0.9935, 0.8217], ["Mg", 0.4152, 0.7152, 0.7879], ["Mg", 0.7775, 0.0838, 0.8691], ["Mg", 0.6508, 0.66, 0.6824], ["O", 0.0026, 0.0246, 0.9629], ["Mg", 0.9763, 0.2046, 0.7944], ["Mg", 0.6754, 0.0802, 0.804], ["O", 0.1922, 0.9139, 0.8073], ["Mg", 0.2107, 0.7639, 0.8316], ["Mg", 0.5018, 0.3275, 0.9341], ["O", 0.9996, 0.9974, 0.6555], ["O", 0.5142, 0.1902, 0.707], ["Mg", 0.1709, 0.6558, 0.9488], ["O", 0.33, 0.8358, 0.7015], ["O", 0.6906, 0.2074, 0.8551], ["Mg", 0.348, 0.0127, 0.6801], ["Hf", 0.8278, 0.99, 0.6849], ["O", 0.3759, 0.5411, 0.7681], ["Mg", 0.0232, 0.9793, 0.7402], ["Hf", 0.3428, 0.5082, 0.9256], ["Mg", 0.8164, 0.5008, 0.94], ["O", 0.3351, 0.6453, 0.9625], ["O", 0.3372, 0.1701, 0.6556], ["Hf", 0.4663, 0.0704, 0.8652], ["O", 0.3395, 0.3357, 0.7107], ["O", 0.9894, 0.495, 0.9641], ["Hf", 0.1742, 0.6578, 0.6799], ["O", 0.3464, 0.842, 0.7639], ["O", 0.006, 0.1336, 0.7097], ["Mg", 0.5571, 0.915, 0.7419], ["O", 0.6543, 0.7268, 0.846], ["O", 0.3476, 0.1724, 0.9641], ["O", 0.492, 0.4986, 0.961], ["O", 0.0121, 0.6707, 0.7038], ["Mg", 0.1867, 0.1901, 0.6806], ["O", 0.1508, 0.3218, 0.6564], ["O", 0.625, 0.8769, 0.7839], ["Mg", 0.6692, 0.1708, 0.6794], ["Mg", 0.5103, 0.3522, 0.682], ["Mg", 0.8354, 0.4994, 0.6793], ["Hf", 0.9755, 0.3096, 0.9338], ["Mg", 0.182, 0.1582, 0.9421], ["O", 0.838, 0.6719, 0.6549], ["Mg", 0.6667, 0.6673, 0.9398], ["O", 0.5217, 0.675, 0.9094], ["O", 0.5051, 0.0039, 0.6547], ["O", 0.6736, 0.8344, 0.6548], ["Mg", 0.3779, 0.5333, 0.7238], ["Mg", 0.6824, 0.2858, 0.7373], ["O", 0.3213, 0.1713, 0.774], ["Hf", 0.7815, 0.8595, 0.808], ["O", 0.8247, 0.6594, 0.9627], ["O", 0.3358, 0.6736, 0.8308], ["O", 0.8543, 0.8341, 0.9003], ["O", 0.5008, 0.0077, 0.9625], ["Hf", 0.3913, 0.0252, 0.7859], ["O", 0.1705, 0.8366, 0.654], ["O", 0.1894, 0.0054, 0.7111], ["O", 0.1888, 0.5221, 0.7089], ["Mg", 0.8499, 0.9627, 0.9328], ["O", 0.6912, 0.8403, 0.9614], ["O", 0.4947, 0.1454, 0.9095], ["Mg", 0.1924, 0.8244, 0.7327]]}, "structure_after_r2scan": {"lattice_angstrom": [[9.228, 5.328, 0.0], [-9.228, 5.328, 0.0], [0.0, 0.0, 44.389]], "sites_fractional": [["Si", 0.9997, 0.4994, 0.6166], ["Si", 0.1688, 0.8343, 0.6166], ["Si", 0.0024, 0.0004, 0.6176], ["Si", 0.1642, 0.332, 0.6205], ["Si", 0.3355, 0.6664, 0.616], ["Si", 0.3355, 0.1685, 0.6181], ["Si", 0.5019, 0.5001, 0.6186], ["Si", 0.6693, 0.8325, 0.6167], ["Si", 0.5025, 0.0014, 0.6174], ["Si", 0.6685, 0.3338, 0.6178], ["Si", 0.8342, 0.6668, 0.6177], ["Si", 0.8345, 0.1646, 0.6183], ["C", 0.1677, 0.6667, 0.6029], ["C", 0.3355, 0.0014, 0.6036], ["C", 0.1681, 0.1676, 0.6043], ["C", 0.3331, 0.4977, 0.6044], ["C", 0.503, 0.8346, 0.6033], ["C", 0.5016, 0.3336, 0.6038], ["C", 0.6678, 0.6664, 0.6034], ["C", 0.8356, 0.9998, 0.6035], ["C", 0.6691, 0.1672, 0.6038], ["C", 0.8337, 0.5005, 0.6033], ["C", 0.0014, 0.8337, 0.6035], ["C", 0.9997, 0.3323, 0.6042], ["Si", 0.1666, 0.6665, 0.5605], ["Si", 0.3338, 0.0005, 0.5608], ["Si", 0.167, 0.1671, 0.5613], ["Si", 0.3329, 0.4987, 0.5614], ["Si", 0.5007, 0.8337, 0.5606], ["Si", 0.5001, 0.3333, 0.5611], ["Si", 0.6667, 0.6664, 0.5608], ["Si", 0.8339, 0.0, 0.5608], ["Si", 0.6672, 0.1669, 0.561], ["Si", 0.833, 0.4999, 0.5608], ["Si", 0.0, 0.8334, 0.5608], ["Si", 0.9999, 0.3328, 0.5612], ["C", 0.1667, 0.5, 0.5466], ["C", 0.3333, 0.8333, 0.5466], ["C", 0.1667, 1.0, 0.5466], ["C", 0.3333, 0.3333, 0.5466], ["C", 0.5, 0.6667, 0.5466], ["C", 0.5, 0.1667, 0.5466], ["C", 0.6667, 0.5, 0.5466], ["C", 0.8333, 0.8333, 0.5466], ["C", 0.6667, 1.0, 0.5466], ["C", 0.8333, 0.3333, 0.5466], ["C", 0.0, 0.6667, 0.5466], ["C", 0.0, 0.1667, 0.5466], ["Si", 0.1667, 0.5, 0.5039], ["Si", 0.3333, 0.8333, 0.5039], ["Si", 0.1667, 1.0, 0.5039], ["Si", 0.3333, 0.3333, 0.5039], ["Si", 0.5, 0.6667, 0.5039], ["Si", 0.5, 0.1667, 0.5039], ["Si", 0.6667, 0.5, 0.5039], ["Si", 0.8333, 0.8333, 0.5039], ["Si", 0.6667, 1.0, 0.5039], ["Si", 0.8333, 0.3333, 0.5039], ["Si", 0.0, 0.6667, 0.5039], ["Si", 0.0, 0.1667, 0.5039], ["C", 0.1667, 0.6667, 0.4897], ["C", 0.3333, 0.0, 0.4897], ["C", 0.1667, 0.1667, 0.4897], ["C", 0.3333, 0.5, 0.4897], ["C", 0.5, 0.8333, 0.4897], ["C", 0.5, 0.3333, 0.4897], ["C", 0.6667, 0.6667, 0.4897], ["C", 0.8333, 0.0, 0.4897], ["C", 0.6667, 0.1667, 0.4897], ["C", 0.8333, 0.5, 0.4897], ["C", 0.0, 0.8333, 0.4897], ["C", 0.0, 0.3333, 0.4897], ["Si", 0.1667, 0.6667, 0.4472], ["Si", 0.3333, 0.0, 0.4472], ["Si", 0.1667, 0.1667, 0.4472], ["Si", 0.3333, 0.5, 0.4472], ["Si", 0.5, 0.8333, 0.4472], ["Si", 0.5, 0.3333, 0.4472], ["Si", 0.6667, 0.6667, 0.4472], ["Si", 0.8333, 0.0, 0.4472], ["Si", 0.6667, 0.1667, 0.4472], ["Si", 0.8333, 0.5, 0.4472], ["Si", 0.0, 0.8333, 0.4472], ["Si", 0.0, 0.3333, 0.4472], ["C", 1.0, 0.5, 0.4331], ["C", 0.1667, 0.8333, 0.4331], ["C", 0.0, 0.0, 0.4331], ["C", 0.1667, 0.3333, 0.4331], ["C", 0.3333, 0.6667, 0.4331], ["C", 0.3333, 0.1667, 0.4331], ["C", 0.5, 0.5, 0.4331], ["C", 0.6667, 0.8333, 0.4331], ["C", 0.5, 1.0, 0.4331], ["C", 0.6667, 0.3333, 0.4331], ["C", 0.8333, 0.6667, 0.4331], ["C", 0.8333, 0.1667, 0.4331], ["Si", 1.0, 0.5, 0.3905], ["Si", 0.1667, 0.8333, 0.3905], ["Si", 0.0, 0.0, 0.3905], ["Si", 0.1667, 0.3333, 0.3905], ["Si", 0.3333, 0.6667, 0.3905], ["Si", 0.3333, 0.1667, 0.3905], ["Si", 0.5, 0.5, 0.3905], ["Si", 0.6667, 0.8333, 0.3905], ["Si", 0.5, 1.0, 0.3905], ["Si", 0.6667, 0.3333, 0.3905], ["Si", 0.8333, 0.6667, 0.3905], ["Si", 0.8333, 0.1667, 0.3905], ["C", 0.1667, 0.6667, 0.3763], ["C", 0.3333, 0.0, 0.3763], ["C", 0.1667, 0.1667, 0.3763], ["C", 0.3333, 0.5, 0.3763], ["C", 0.5, 0.8333, 0.3763], ["C", 0.5, 0.3333, 0.3763], ["C", 0.6667, 0.6667, 0.3763], ["C", 0.8333, 0.0, 0.3763], ["C", 0.6667, 0.1667, 0.3763], ["C", 0.8333, 0.5, 0.3763], ["C", 0.0, 0.8333, 0.3763], ["C", 0.0, 0.3333, 0.3763], ["H", 0.1667, 0.6667, 0.3522], ["H", 0.3333, 0.0, 0.3522], ["H", 0.1667, 0.1667, 0.3522], ["H", 0.3333, 0.5, 0.3522], ["H", 0.5, 0.8333, 0.3522], ["H", 0.5, 0.3333, 0.3522], ["H", 0.6667, 0.6667, 0.3522], ["H", 0.8333, 0.0, 0.3522], ["H", 0.6667, 0.1667, 0.3522], ["H", 0.8333, 0.5, 0.3522], ["H", 0.0, 0.8333, 0.3522], ["H", 0.0, 0.3333, 0.3522], ["Si", 0.9942, 0.4975, 0.0014], ["Si", 0.1677, 0.8337, 0.9995], ["Si", 0.9975, 0.0025, 0.9992], ["Si", 0.1638, 0.3326, 0.9996], ["Si", 0.3352, 0.6632, 0.9994], ["Si", 0.3349, 0.1668, 0.0009], ["Si", 0.4967, 0.499, 0.9989], ["Si", 0.6688, 0.8347, 0.9982], ["Si", 0.4979, 0.9989, 0.999], ["Si", 0.6624, 0.3323, 1.0], ["Si", 0.8308, 0.6666, 0.9992], ["Si", 0.8278, 0.1657, 0.0012], ["C", 0.1661, 0.6646, 0.0135], ["C", 0.3325, 0.9992, 0.0144], ["C", 0.1664, 0.1675, 0.0136], ["C", 0.3311, 0.497, 0.0138], ["C", 0.5, 0.8325, 0.0126], ["C", 0.4991, 0.3351, 0.0141], ["C", 0.6638, 0.666, 0.0133], ["C", 0.8313, 0.0006, 0.0141], ["C", 0.6628, 0.1662, 0.0143], ["C", 0.8297, 0.4993, 0.0142], ["C", 0.9992, 0.8343, 0.0127], ["C", 0.9978, 0.3319, 0.014], ["Si", 0.1668, 0.6665, 0.0564], ["Si", 0.3332, 0.9996, 0.0567], ["Si", 0.1666, 0.1669, 0.0565], ["Si", 0.333, 0.4992, 0.0565], ["Si", 0.5002, 0.8332, 0.0559], ["Si", 0.5001, 0.3341, 0.0567], ["Si", 0.6658, 0.6664, 0.0561], ["Si", 0.8326, 0.9997, 0.0566], ["Si", 0.6656, 0.1664, 0.0567], ["Si", 0.8323, 0.4998, 0.0567], ["Si", 0.9999, 0.8336, 0.056], ["Si", 0.9999, 0.3329, 0.0568], ["C", 0.1667, 0.5, 0.0708], ["C", 0.3333, 0.8333, 0.0708], ["C", 0.1667, 1.0, 0.0708], ["C", 0.3333, 0.3333, 0.0708], ["C", 0.5, 0.6667, 0.0708], ["C", 0.5, 0.1667, 0.0708], ["C", 0.6667, 0.5, 0.0708], ["C", 0.8333, 0.8333, 0.0708], ["C", 0.6667, 1.0, 0.0708], ["C", 0.8333, 0.3333, 0.0708], ["C", 0.0, 0.6667, 0.0708], ["C", 0.0, 0.1667, 0.0708], ["Si", 0.1667, 0.5, 0.1134], ["Si", 0.3333, 0.8333, 0.1134], ["Si", 0.1667, 1.0, 0.1134], ["Si", 0.3333, 0.3333, 0.1134], ["Si", 0.5, 0.6667, 0.1134], ["Si", 0.5, 0.1667, 0.1134], ["Si", 0.6667, 0.5, 0.1134], ["Si", 0.8333, 0.8333, 0.1134], ["Si", 0.6667, 1.0, 0.1134], ["Si", 0.8333, 0.3333, 0.1134], ["Si", 0.0, 0.6667, 0.1134], ["Si", 0.0, 0.1667, 0.1134], ["C", 0.1667, 0.6667, 0.1277], ["C", 0.3333, 0.0, 0.1277], ["C", 0.1667, 0.1667, 0.1277], ["C", 0.3333, 0.5, 0.1277], ["C", 0.5, 0.8333, 0.1277], ["C", 0.5, 0.3333, 0.1277], ["C", 0.6667, 0.6667, 0.1277], ["C", 0.8333, 0.0, 0.1277], ["C", 0.6667, 0.1667, 0.1277], ["C", 0.8333, 0.5, 0.1277], ["C", 0.0, 0.8333, 0.1277], ["C", 0.0, 0.3333, 0.1277], ["Si", 0.1667, 0.6667, 0.1702], ["Si", 0.3333, 0.0, 0.1702], ["Si", 0.1667, 0.1667, 0.1702], ["Si", 0.3333, 0.5, 0.1702], ["Si", 0.5, 0.8333, 0.1702], ["Si", 0.5, 0.3333, 0.1702], ["Si", 0.6667, 0.6667, 0.1702], ["Si", 0.8333, 0.0, 0.1702], ["Si", 0.6667, 0.1667, 0.1702], ["Si", 0.8333, 0.5, 0.1702], ["Si", 0.0, 0.8333, 0.1702], ["Si", 0.0, 0.3333, 0.1702], ["C", 1.0, 0.5, 0.1842], ["C", 0.1667, 0.8333, 0.1842], ["C", 0.0, 0.0, 0.1842], ["C", 0.1667, 0.3333, 0.1842], ["C", 0.3333, 0.6667, 0.1842], ["C", 0.3333, 0.1667, 0.1842], ["C", 0.5, 0.5, 0.1842], ["C", 0.6667, 0.8333, 0.1842], ["C", 0.5, 1.0, 0.1842], ["C", 0.6667, 0.3333, 0.1842], ["C", 0.8333, 0.6667, 0.1842], ["C", 0.8333, 0.1667, 0.1842], ["Si", 1.0, 0.5, 0.2269], ["Si", 0.1667, 0.8333, 0.2269], ["Si", 0.0, 0.0, 0.2269], ["Si", 0.1667, 0.3333, 0.2269], ["Si", 0.3333, 0.6667, 0.2269], ["Si", 0.3333, 0.1667, 0.2269], ["Si", 0.5, 0.5, 0.2269], ["Si", 0.6667, 0.8333, 0.2269], ["Si", 0.5, 1.0, 0.2269], ["Si", 0.6667, 0.3333, 0.2269], ["Si", 0.8333, 0.6667, 0.2269], ["Si", 0.8333, 0.1667, 0.2269], ["C", 0.1667, 0.6667, 0.2411], ["C", 0.3333, 0.0, 0.2411], ["C", 0.1667, 0.1667, 0.2411], ["C", 0.3333, 0.5, 0.2411], ["C", 0.5, 0.8333, 0.2411], ["C", 0.5, 0.3333, 0.2411], ["C", 0.6667, 0.6667, 0.2411], ["C", 0.8333, 0.0, 0.2411], ["C", 0.6667, 0.1667, 0.2411], ["C", 0.8333, 0.5, 0.2411], ["C", 0.0, 0.8333, 0.2411], ["C", 0.0, 0.3333, 0.2411], ["H", 0.1667, 0.6667, 0.2652], ["H", 0.3333, 0.0, 0.2652], ["H", 0.1667, 0.1667, 0.2652], ["H", 0.3333, 0.5, 0.2652], ["H", 0.5, 0.8333, 0.2652], ["H", 0.5, 0.3333, 0.2652], ["H", 0.6667, 0.6667, 0.2652], ["H", 0.8333, 0.0, 0.2652], ["H", 0.6667, 0.1667, 0.2652], ["H", 0.8333, 0.5, 0.2652], ["H", 0.0, 0.8333, 0.2652], ["H", 0.0, 0.3333, 0.2652], ["O", 0.7734, 0.7079, 0.7788], ["Hf", 0.0185, 0.3228, 0.7129], ["O", 0.8498, 0.8292, 0.7069], ["Hf", 0.4754, 0.7159, 0.8664], ["O", 0.0299, 0.8071, 0.7557], ["O", 0.6869, 0.5163, 0.7066], ["Mg", 0.249, 0.3402, 0.7742], ["O", 0.8368, 0.2853, 0.7967], ["O", 0.8368, 0.3229, 0.707], ["O", 0.9571, 0.6681, 0.8862], ["O", 0.3373, 0.6774, 0.6528], ["O", 0.1848, 0.8301, 0.9629], ["O", 0.8043, 0.045, 0.8266], ["O", 0.1694, 0.0009, 0.9181], ["Mg", 0.6476, 0.1658, 0.9379], ["O", 0.1543, 0.28, 0.8145], ["O", 0.9972, 0.4047, 0.8559], ["Mg", 0.4991, 0.8305, 0.6779], ["O", 0.514, 0.5029, 0.6551], ["Hf", 0.125, 0.0644, 0.8204], ["O", 0.8875, 0.1331, 0.9077], ["O", 0.5298, 0.712, 0.7091], ["O", 0.147, 0.5117, 0.9162], ["O", 0.6616, 0.5111, 0.9106], ["O", 0.1042, 0.0915, 0.8642], ["Mg", 0.9794, 0.4626, 0.7742], ["Mg", 0.0041, 0.518, 0.8891], ["O", 0.9342, 0.8482, 0.8347], ["O", 0.7425, 0.5093, 0.8424], ["Mg", 0.3558, 0.1829, 0.7305], ["O", 0.8256, 0.1458, 0.6556], ["O", 0.82, 0.174, 0.9638], ["Hf", 0.8314, 0.6558, 0.7388], ["Mg", 0.1877, 0.4518, 0.8398], ["O", 0.672, 0.0038, 0.7058], ["O", 0.6557, 0.3313, 0.9625], ["Mg", 0.0073, 0.833, 0.6785], ["O", 0.5495, 0.9251, 0.8751], ["O", 0.2444, 0.8816, 0.8702], ["Mg", 0.2959, 0.2758, 0.8718], ["O", 0.3225, 0.4837, 0.8734], ["O", 0.6737, 0.3349, 0.655], ["O", 0.9664, 0.015, 0.7853], ["O", 0.5642, 0.1555, 0.7703], ["Mg", 0.9703, 0.7408, 0.7987], ["O", 0.8313, 0.4863, 0.7556], ["Mg", 0.3325, 0.0037, 0.9398], ["Hf", 0.8339, 0.393, 0.8328], ["Hf", 0.062, 0.8998, 0.884], ["O", 0.0439, 0.3243, 0.7572], ["O", 0.0016, 0.5092, 0.6538], ["Hf", 0.7546, 0.6382, 0.875], ["O", 0.1552, 0.3305, 0.9611], ["O", 0.3611, 0.17, 0.8435], ["O", 0.8427, 0.3658, 0.9145], ["O", 0.0214, 0.5907, 0.8103], ["O", 0.3187, 0.3135, 0.9155], ["O", 0.4492, 0.9749, 0.8215], ["Mg", 0.4004, 0.7144, 0.7888], ["Mg", 0.7679, 0.0833, 0.8685], ["Mg", 0.6554, 0.6596, 0.6819], ["O", 0.9985, 0.0235, 0.9629], ["Mg", 0.9535, 0.191, 0.7957], ["Mg", 0.6546, 0.0826, 0.8052], ["O", 0.1739, 0.9089, 0.8095], ["Mg", 0.2095, 0.7681, 0.8321], ["Mg", 0.4971, 0.3261, 0.9339], ["O", 0.0003, 0.9969, 0.6554], ["O", 0.5159, 0.1911, 0.7067], ["Mg", 0.1651, 0.6539, 0.9483], ["O", 0.3318, 0.833, 0.7016], ["O", 0.6768, 0.2002, 0.8508], ["Mg", 0.3497, 0.0121, 0.6801], ["Hf", 0.8282, 0.9879, 0.6849], ["O", 0.3566, 0.5426, 0.7668], ["Mg", 0.0478, 0.9974, 0.7438], ["Hf", 0.336, 0.5048, 0.9257], ["Mg", 0.8102, 0.499, 0.9396], ["O", 0.3292, 0.6434, 0.9623], ["O", 0.3387, 0.1701, 0.6555], ["Hf", 0.4552, 0.067, 0.8648], ["O", 0.3323, 0.3314, 0.7117], ["O", 0.9853, 0.4926, 0.9639], ["Hf", 0.1739, 0.6574, 0.6797], ["O", 0.3382, 0.845, 0.7638], ["O", 0.0065, 0.1288, 0.7099], ["Mg", 0.5473, 0.8667, 0.7382], ["O", 0.6404, 0.7202, 0.8459], ["O", 0.3432, 0.1702, 0.9641], ["O", 0.4884, 0.4969, 0.961], ["O", 0.0127, 0.6731, 0.7038], ["Mg", 0.1854, 0.1836, 0.6805], ["O", 0.15, 0.3191, 0.6569], ["O", 0.6114, 0.8724, 0.7825], ["Mg", 0.669, 0.1683, 0.6802], ["Mg", 0.5107, 0.35, 0.6812], ["Mg", 0.8355, 0.4989, 0.6792], ["Hf", 0.9702, 0.3067, 0.934], ["Mg", 0.1777, 0.1559, 0.9422], ["O", 0.8375, 0.6696, 0.6547], ["Mg", 0.663, 0.6665, 0.9392], ["O", 0.5144, 0.6723, 0.9094], ["O", 0.5054, 0.0032, 0.6547], ["O", 0.6722, 0.8327, 0.6546], ["Mg", 0.3731, 0.53, 0.7227], ["Mg", 0.6814, 0.2974, 0.7382], ["O", 0.2665, 0.1466, 0.7717], ["Hf", 0.7658, 0.8519, 0.8074], ["O", 0.8204, 0.657, 0.9626], ["O", 0.3247, 0.6676, 0.8316], ["O", 0.8459, 0.8294, 0.9013], ["O", 0.4987, 0.0086, 0.9624], ["Hf", 0.3697, 0.0211, 0.786], ["O", 0.171, 0.8358, 0.6541], ["O", 0.1926, 0.0058, 0.7101], ["O", 0.1841, 0.5197, 0.7088], ["Mg", 0.8437, 0.9613, 0.9332], ["O", 0.6864, 0.8374, 0.9616], ["O", 0.4904, 0.1451, 0.9091], ["Mg", 0.1895, 0.8245, 0.7319]]}, "definitions": "The barrier for holes is the channel's valence edge less the insulator's, and that for electrons is the insulator's conduction edge less the channel's. By our own rule, the glass's valence edge passes over one filled level for every 20 anions, which in oxides usually puts it 0.2 to 0.7 eV under the highest, and with nitrogen can put it further. Its conduction edge passes over up to as many empty levels that are spread over fewer than ten atoms.", "run_times": ["r²SCAN and HSE06 on the channel's crystal (8 atoms): 8 s on 16 vCPUs (Intel Xeon).", "melt, quench and vibrations of the glass with PET-MAD, 6 runs (115 atoms): 2,476 to 5,601 s each on 4 vCPUs (AMD EPYC).", "r²SCAN relaxation of the glass in the DFT code, 6 runs (115 atoms): 113 to 581 s each on 16 vCPUs (AMD EPYC, Intel Xeon).", "levels of the glass in the DFT code, once with HSE06 and twice with dielectric-dependent PBE0, 6 runs (115 atoms): 352 to 670 s each on 16 vCPUs (AMD EPYC, Intel Xeon).", "melt and quench of the insulator on the channel with PET-MAD, 10 runs (288 atoms): 747 to 1,734 s each on 16 vCPUs (AMD EPYC, Intel Xeon).", "r²SCAN relaxation of the stack in the DFT code, 10 runs (384 atoms): 267 to 905 s each on 16 vCPUs (Intel Xeon)."]}